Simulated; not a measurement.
{"formula": "B2AsP", "space_group": "P-4m2", "property": "point defect", "of": {"defect": "P on As's site"}, "method": {"name": "r²SCAN supercell at one k-point, searched from several starting structures in PBEsol, corrected for its size, and set against HSE06's band edges", "program": "VASP 6.6.1, with our DFT code for the band edges and the permittivity, and pydefect 0.10.1 for the correction"}, "notes": ["Charges from +2 to −2 were calculated, in a supercell of 68 atoms whose images lie 9.9 Å apart. There, at one mean-value k-point, away from Γ, VASP relaxed 13 defect structures with PBEsol, and then, with r²SCAN, the best at each charge that the defect held. A relaxation stops, often at its first step in the second functional, once it is predicted to gain under 4 meV more in the first or 8 meV in the second, and that gain is counted. One that runs out of steps may have up to 50 meV left. The size correction (after Kumagai and Oba) uses a static permittivity of 9.1 to 9.2 by axis.", "An electron that might trap itself beside it wasn't sought. Only the nearest neighbours are listed, so longer bonds may be left out.", "The remaining notes are on the crystal's structure and ground state.", "The gap in r²SCAN is typically 20 to 30% too narrow, by our tests."], "values": {"host_band_gap_eV": 1.8, "stable_charges": [0], "transition_levels": [], "formation_energy_with_fermi_level_at_valence_band_top_eV": {"0": -0.08}, "formation_energy_with_fermi_level_in_mid_gap_eV": -0.08, "growth_for_these_energies": {"favours_the_defect": "most", "chemical_potentials_from_elements_at_0_K_eV": {"P": -0.71, "As": 0.0}, "in_equilibrium_with": ["the phases into which the crystal would decompose, in its place", "elemental As", "solid BP from the Materials Project", "solid B₆P from the Materials Project"]}}, "structure": {"cell": {"a": 3.293, "c": 4.661}, "sites": [["B", "2g", 0, 0.5, 0.2624], ["As", "1a", 0, 0, 0], ["P", "1c", 0.5, 0.5, 0.5]], "relaxed_in": "r²SCAN", "starting_structure": "a calculated one from the Alexandria database"}, "ground_state": {"method": "r²SCAN", "program": "our DFT code", "energy_above_hull_meV_per_atom": 29, "magnetic_order": "none"}, "notes_on_the_results": {"notes": ["Aligned by the mean electrostatic potential, HSE06's valence-band top lies 0.34 eV below r²SCAN's, and its conduction-band bottom 0.16 eV above r²SCAN's, whose gap is 1.31 eV with the supercell's settings. Unless it is said below, a deep level stays put while those edges move, so its depth changes by that edge's shift.", "The defect is neutral at every Fermi level, with no level in the gap.", "At a charge of 0, it has 4 B at 1.97 Å, where As had 4 B at 2.05 Å.", "These energies put the crystal 29 meV per atom above its competing phases of other formulas, which is within the functional's error, so it is taken as level with them, which narrows the chemical potentials' range or fixes them.", "When neutral it costs about nothing, so it mixes freely with the host."], "on_the_method": {"known_error": "This sort of defect wasn't checked systematically, but donors' levels deeper than 0.1 eV were 0.4 eV from measured ones on average, and anion vacancies' 0.6 eV; formation energies were 0.5 eV off for Schottky and Frenkel pairs, nearly all in halides, and a like calculation of neutral oxygen vacancies was 0.8 eV off."}}, "run_times": {"this_property": ["Our DFT code, r²SCAN single point (4 atoms, 245 k-points): 5 s on 4 vCPUs (Intel Xeon).", "Our DFT code, HSE06 single point with band energies (4 atoms, 256 k-points, bands at 3 k-points): 16 s on 16 vCPUs (Intel Xeon).", "Our DFT code, r²SCAN single point with band energies (4 atoms, 567 k-points, bands at 4 k-points): 7 s on 4 vCPUs (Intel Xeon).", "Our DFT code, r²SCAN DFPT Γ-point phonons, permittivity and Born charges with their ground state (4 atoms, 490 k-points, 1,690-point k-mesh for the density and further k-points of its own for the field's response): 53 s on 4 vCPUs (AMD EPYC).", "pydefect, finite-size charge corrections, 11 runs: 3 s each on 4 vCPUs (AMD EPYC), summing to 33 s.", "Its runs, timed or not, include those on the perfect crystal, and any on an element, but not those behind its hull of competing phases."]}}